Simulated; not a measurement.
{"formula": "K2SrP4O12", "space_group": "I-4", "property": "lattice thermal conductivity", "of": {"temperature_K": 600}, "method": {"name": "the phonons' Boltzmann equation with three-phonon, four-phonon and isotope scattering, and wave-like tunnelling between branches, on forces from r²SCAN", "program": "The DFT code, phono3py 4.13 and FourPhonon 1.3, with our own scripts for the force constants", "known_error": "In our test of r²SCAN near 300 K on 7 crystals with such strongly damped phonons, it was typically a factor of 1.4 from the measured value, and mostly too low."}, "notes": ["The conductivity is a mean over directions, for the perfect lattice as it is at 0 K, whether or not that survives to this temperature.", "The force constants were fitted to the forces in 74 randomly displaced supercells, with Born charges found by perturbation theory with r²SCAN.", "The strongest bonds set the cubic forces' share, which says little of a loosely held atom.", "The carriers' medians are weighted by the heat that each mode carries, and that of the free path needn't be the product of the other two. These medians follow whichever modes still carry the heat, so more scattering can raise them.", "Branches are counted from the lowest at each wavevector.", "The phonons' mesh has 490 wavevectors, and a listed mode's share of the heat is that of all its equivalent wavevectors together. The modes nearest Γ also stand for the longer waves that the mesh misses, so their shares, and those of the lowest frequencies, depend on the mesh. The four-phonon rates are sampled at random, so the lifetime and share of a mode that is scattered mostly that way can be far off.", "Tunnelling between branches is in the conductivity, and is left out of the shares of the heat and of the medians.", "An element's sites are numbered in the order in which the structure lists them.", "Wavevectors q are in the reciprocal axes of the conventional cell.", "The remaining notes are on the crystal's structure and ground state.", "The gap in r²SCAN is typically 20 to 30% too narrow, by our tests."], "caution": "Some of these results are doubtful; see the notes after them.", "values": {"conductivity_W_per_m_K": 0.69, "conductivity_by_axis_W_per_m_K": {"a": 0.75, "b": 0.75, "c": 0.59}, "isotopically_pure_conductivity_W_per_m_K": 0.69, "conductivity_in_100_nm_grains_W_per_m_K": 0.67, "conductivity_by_axis_within_one_100_nm_grain_W_per_m_K": {"a": 0.72, "b": 0.72, "c": 0.56}, "frequency_below_which_heat_is_carried_in_100_nm_grains_cm-1": {"50%": 47, "90%": 518}, "percent_of_heat_by_the_lowest_three_branches_in_100_nm_grains": 67, "lattice_thermal_diffusivity_mm2_per_s": 0.29, "isochoric_heat_capacity_MJ_per_m3_K": 2.41, "heat_carriers": {"median_free_path_nm": 4.1, "median_speed_km_per_s": 2.6, "median_lifetime_ps": 1.4, "percent_of_heat_capacity_that_carries_half_the_heat": 0.56}, "frequency_below_which_heat_is_carried_cm-1": {"50%": 44, "90%": 514}, "percent_of_heat_by_frequency_cm-1": {"0 to 100": 78, "100 to 200": 8, "200 to 300": 0, "300 to 400": 1, "400 to 500": 1, "500 to 600": 7, "over 600": 5}, "percent_of_heat_by_branch": {"1": 17, "2": 28, "3": 25, "4": 2, "5": 5, "6": 2, "7 to 57": 22}, "modes_that_carry_the_most_heat": [{"branch": 3, "at": "q = (1/7, 0, 0)", "equivalent_wavevectors": 4, "frequency_cm-1": 31, "speed_km_per_s": 4.5, "lifetime_ps": 5.7, "percent_of_heat": 7.4}, {"branch": 2, "at": "q = (1/7, 0, 1/5)", "equivalent_wavevectors": 8, "frequency_cm-1": 27, "speed_km_per_s": 2.9, "lifetime_ps": 6.1, "percent_of_heat": 5.5}, {"branch": 3, "at": "q = (1/7, 0, 1/5)", "equivalent_wavevectors": 8, "frequency_cm-1": 41, "speed_km_per_s": 4.2, "lifetime_ps": 2.1, "percent_of_heat": 4.0}, {"branch": 3, "at": "q = (0, 0, 1/5)", "equivalent_wavevectors": 2, "frequency_cm-1": 31, "speed_km_per_s": 4.7, "lifetime_ps": 5.5, "percent_of_heat": 3.9}, {"branch": 2, "at": "q = (1/7, 1/7, 0)", "equivalent_wavevectors": 4, "frequency_cm-1": 29, "speed_km_per_s": 2.9, "lifetime_ps": 7.3, "percent_of_heat": 3.4}, {"branch": 2, "at": "q = (1/7, 0, 0)", "equivalent_wavevectors": 4, "frequency_cm-1": 18, "speed_km_per_s": 2.9, "lifetime_ps": 5.2, "percent_of_heat": 2.7}, {"branch": 2, "at": "q = (1/7, 1/7, 1/5)", "equivalent_wavevectors": 8, "frequency_cm-1": 34, "speed_km_per_s": 2.9, "lifetime_ps": 3.2, "percent_of_heat": 2.7}, {"branch": 3, "at": "q = (1/7, 1/7, 1/5)", "equivalent_wavevectors": 8, "frequency_cm-1": 47, "speed_km_per_s": 3.8, "lifetime_ps": 1.4, "percent_of_heat": 2.0}], "heat_capacity_weighted_anharmonic_linewidth_percent_of_frequency": 7.4, "that_linewidth_without_four_phonon_scattering_percent": 4.0, "cubic_forces_at_classical_thermal_displacements_percent_of_harmonic": 19, "four_phonon_percent_of_heat_carrying_phonons_scattering": 23, "tunnelling_percent_of_conductivity": 50}, "structure": {"cell": {"a": 7.441, "c": 10.166}, "sites": [["K", "4e", 0, 0, 0.1738], ["Sr", "2c", 0, 0.5, 0.25], ["P", "8g", 0.1585, 0.2193, 0.5338], ["O", "8g", 0.0535, 0.8045, 0.565], ["O", "8g", 0.1135, 0.6926, 0.0416], ["O", "8g", 0.1888, 0.752, 0.337]], "relaxed_in": "r²SCAN", "starting_structure": "a measured one from the Crystallography Open Database"}, "ground_state": {"method": "r²SCAN", "program": "dft", "energy_above_hull_meV_per_atom": 0, "magnetic_order": "none"}, "notes_on_the_results": {"notes": ["The conductivity would be 21% higher without four-phonon scattering, and unchanged in the relaxation-time approximation.", "Our own correction for the longest sound waves, which phono3py's mesh samples poorly, gives 7% of the conductivity.", "The grains' walls are taken to scatter every phonon. The conductivity in grains includes 0.35 W/(m K) of tunnelling, which was calculated again with the walls' scattering added to the modes' widths. The values by axis within one grain include tunnelling.", "Tunnelling isn't calculated again for the mean values without four-phonon scattering and with one isotope of each element, but is held at 0.35 W/(m K).", "By the fitted force constants, the lowest optical mode at Γ is 68 cm⁻¹, moving the atoms mostly perpendicular to c, with 86% of its kinetic energy on K; and the lowest mode of the waves that double the cell, at q = (1/2, 0, 1/2), is 55 cm⁻¹, moving the atoms mostly perpendicular to c, with 42% of its kinetic energy on O (15% on O1 and 14% on O2), 27% on P, 18% on Sr and 13% on K. A mode can be low because its atoms are heavy, so these shares needn't show which atom is held most loosely.", "At 600 K its phonons are strongly damped. Heat then also shifts their frequencies, which is left out, and can change the value by a third or more.", "A separate calculation of its harmonic spectrum, by frozen waves, found no imaginary mode at its own wavevectors."]}, "run_times": {"this_property": ["Drawing of randomly displaced supercells: 2 s on 4 vCPUs (AMD EPYC).", "r²SCAN single point, 54 runs: from 5 s (95 atoms, 2 k-points) to 33 s (95 atoms, 4 k-points) on 16 vCPUs, summing to 9.1 min.", "r²SCAN single point, 24 runs: from 14 s to 22 s (both of those: 76 atoms, 2 k-points) on 4 vCPUs (AMD EPYC), summing to 6.7 min.", "r²SCAN DFPT permittivity and Born charges with their ground state (19 atoms, 45 k-points, further k-points of its own for the field's response): 10 s on 16 vCPUs (AMD EPYC).", "phono3py and FourPhonon, phonon Boltzmann transport with three-phonon scattering and randomly sampled four-phonon processes, after a fit of force constants to given forces (19 atoms, 490 three-phonon q-points): 4.7 min on 16 vCPUs (AMD EPYC).", "Together these used 4.2 vCPU-hours."]}}